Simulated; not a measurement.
{"film": "amorphous Ga–Zn oxide (Ga:Zn = 1:1)", "defect": "one H in an oxygen vacancy", "method": "Plane-wave PAW DFT in VASP 6.6.1, with the potentials In_d, Ga_d_GW, Zn, O and H, at 450 eV, in a periodic amorphous cell of about 72 metal atoms, made self-consistent at the one k-point (¼, ¼, ¼). Each run begins with a rough one in PBEsol, which in a charged cell gives a BRMIX warning, as it starts from neutral atoms. Every run is a single point at a structure that r²SCAN relaxed in our DFT code, in a cell that a learned potential had quenched. A defect's structure is a minimum from a search about one site. It needn't be the lowest there, nor its charge the stable one. The cell has one defect for about 100 O, and a uniform background cancels any charge. Its O are matched to the perfect film's by the least movement, which also names any vacant site, and a distance from the defect is from the nearest of that site and its H. r²SCAN and LAK are meta-GGAs, and HSE06 is a screened hybrid. A hyperfine coupling, as ESR or ENDOR sees it, is between the cell's one unpaired electron and a nucleus, with the atoms at rest, scalar relativity and no spin–orbit coupling. It has an isotropic (Fermi contact) part and a dipolar one, and its principal values include both. The core's polarisation is included for O, and left out for the metals. The nuclear g-factors are 5.586 for ¹H, −0.758 for ¹⁷O, 1.231 for ¹¹⁵In, 1.344 for ⁶⁹Ga and 0.350 for ⁶⁷Zn, from PySCF's table. An atom's spin is that within its own sphere, so the atoms' spins add up to less than one, and H's small sphere holds only about 37% of a neutral H atom's. The spread is the share of the atoms over which the spin lies, by the participation ratio of their spins' sizes. The pattern's standard deviation is that in field of all the ESR lines together, resolved splittings included, from the couplings of all the cell's In, Ga and H, taken as those isotopes, over all directions, at a g of 2 and in a much greater field. It isn't one line's width, and where one nucleus gives most of it, ESR may see separate lines. In, Ga and Zn count as bonded to O within 2.65, 2.35 and 2.5 Å, and to H within 2.45, 2.2 and 2.25, and H to O within 1.3.", "film's_making": "The film is modelled by 8 cubic, periodic and stoichiometric cells of 162 atoms, with no surface and no hydrogen of their own. A learned potential cooled each from a melt, at 10 K/ps from 1,900 to 700 K, at no pressure. r²SCAN relaxed the cells to zero pressure, though a cube keeps a shear stress of about 1 GPa, and aged them: it put a vacancy (neutral, and +2) or a proton at each O, or a hydride beside each metal atom, relaxed, undid that and relaxed again, and kept any form that was over 0.04 eV lower with no O–O or metal–metal bond. A wider search can still find lower ones. A sputtered or ALD film isn't made so, and its structure may differ.", "known_errors": "Such a form is almost never the stable one, and many sites have none. Of about 2,100, 99% lay over the mean of the two neighbouring charges in HSE06, and a neutral H atom by 1.7 to 3.2 eV. In eight small radicals in r²SCAN, each element's largest principal values were on average within 3% of those of PySCF with all electrons. In another, whose spin lies in a p orbital of O, r²SCAN's isotropic part there was 50% too large, and HSE06's 4%. At a Zn with spin in its d shell, the core's term that is left out can exceed the isotropic coupling. In six defects' cells in r²SCAN, four k-points moved the largest isotropic coupling by at most 3%, though in three the gap closed, so a larger cell, which wasn't tried, might not hold the electron so. LAK's and HSE06's values are at r²SCAN's structure, and would differ at their own. No second code has repeated a film.", "lab_check": "Against the largest principal values at ten nuclei, of interstitial Zn in ZnSe, H in CaF₂, muonium in MgO and the radicals ZnH, GaO and InO, HSE06's median miss was 5%, with eight within 30%, which passes our bars of 15% and three quarters. r²SCAN's was 5%, and LAK's 6%. But the only Ga and In among them, in GaO and InO, were 46 and 68% too small in HSE06, 30 and 44% in r²SCAN, and 10 and 12% in LAK. We found no measured coupling of a vacancy, or in a film.", "series": "Hyperfine couplings: single H atoms in oxygen vacancies in amorphous Ga–Zn oxide (Ga:Zn = 1:1)", "cell": {"name": "cell 6, site 107", "atoms_with_no_defect": "Ga36 Zn36 O90", "side_Å": 12.66, "film's_density_g/cm³": 5.17}, "charge": "0", "hydrogen_is": "H on metal", "metals_about_the_vacant_site_in_the_perfect_film": "Ga2Zn", "atoms_within_4_Å_of_the_defect_or_described_below,_by_their_numbers_in_this_cell,_xyz_in_Å": "the vacant site: -0.40 0.47 -0.17; H 161: 0.00 0.00 0.00; Ga 17: -1.47 -0.66 -0.14; Zn 53: 1.47 -0.68 -0.46; Ga 4: -1.23 2.14 0.42; O 103: 0.73 2.43 0.42; O 81: -1.85 -0.91 -1.94; O 119: -0.30 -0.37 2.69; O 146: -1.18 -2.48 0.34; O 84: -3.04 -0.01 0.56; O 130: 1.82 -1.93 0.98; O 75: 2.46 0.66 -1.32; O 160: 1.07 -1.50 -2.29; Ga 23: 1.42 -0.90 2.57; Ga 1: -0.46 -0.94 -3.12; O 100: -1.87 2.37 2.13; O 151: 2.50 0.53 2.14; O 80: -1.49 3.69 -0.59; Ga 30: 1.86 2.24 1.91; Ga 26: 1.37 3.33 -1.09; Zn 42: 0.55 -3.49 0.52; O 98: -2.49 2.07 -2.98; Zn 58: -1.08 1.30 3.55; O 153: 0.63 3.23 -2.80; Ga 19: -0.69 5.15 0.21", "about_this_form": ["In r²SCAN this form's highest filled level lies over the conduction edge or within 0.3 eV of it, so in a larger cell the band may take its electrons."], "electrons": "one more than O²⁻, OH⁻, H⁻ and H₂ need", "spin's_spread": {"r²SCAN": 0.027, "LAK": 0.026, "HSE06": 0.024}, "atom_with_the_most_spin_in_its_sphere": {"r²SCAN": "Ga 4", "LAK": "Ga 4", "HSE06": "Ga 4"}, "nuclei,_which_are_any_H_and_the_atoms_with_the_most_spin_or_contact_density": [{"nucleus": "¹H of atom 161", "neighbours_(and_how_many_O_each_metal_has)": "Ga at 1.61 Å (3 O), Zn at 1.68 Å (3 O); nearest O at 2.57 and 2.73 Å", "spin_in_s,_p_and_d": {"r²SCAN": "0.020 0.002 0.000", "LAK": "0.019 0.002 0.000", "HSE06": "0.019 0.002 0.000"}, "isotropic_coupling_MHz": {"r²SCAN": 82.7, "LAK": 78.2, "HSE06": 74.5}, "principal_values_MHz": {"r²SCAN": [75.9, 76.7, 95.6], "LAK": [71.1, 71.6, 92.0], "HSE06": [67.1, 67.5, 88.9]}}, {"nucleus": "⁶⁹Ga of atom 4", "neighbours": "O at 1.84, 1.87 and 1.98 Å; nearest metal Ga at 2.86 Å", "from_the_defect_Å": 1.95, "in_the_perfect_film": "O at 1.82, 1.83, 1.87 and 1.90 Å; nearest metal Ga at 3.00 Å", "moved_from_there_Å": 0.35, "spin_in_s,_p_and_d": {"r²SCAN": "0.183 0.115 0.001", "LAK": "0.191 0.118 -0.002", "HSE06": "0.194 0.120 0.004"}, "isotropic_coupling_MHz": {"r²SCAN": 3629, "LAK": 3845, "HSE06": 3819}, "principal_values_MHz": {"r²SCAN": [3559, 3561, 3767], "LAK": [3769, 3770, 3997], "HSE06": [3745, 3746, 3967]}}, {"nucleus": "¹⁷O of atom 84", "neighbours_(and_how_many_O_each_metal_has)": "Ga at 1.84 Å (3 O), Ga at 1.98 Å (5 O), Zn at 1.98 Å (4 O)", "from_the_defect_Å": 2.78, "in_the_perfect_film": "Ga at 1.82 Å (4 O), Ga at 1.93 Å (5 O), Zn at 1.97 Å (4 O)", "moved_from_there_Å": 0.18, "spin_in_s,_p_and_d": {"r²SCAN": "0.008 0.060 0.000", "LAK": "0.009 0.065 0.000", "HSE06": "0.009 0.057 0.000"}, "isotropic_coupling_MHz": {"r²SCAN": -74, "LAK": -79, "HSE06": -75}, "principal_values_MHz": {"r²SCAN": [-62, -63, -99], "LAK": [-67, -67, -104], "HSE06": [-63, -64, -100]}}, {"nucleus": "¹⁷O of atom 100", "neighbours_(and_how_many_O_each_metal_has)": "Ga at 1.84 Å (3 O), Zn at 1.92 Å (4 O), Zn at 1.95 Å (4 O)", "from_the_defect_Å": 3.33, "in_the_perfect_film": "Ga at 1.82 Å (4 O), Zn at 1.94 Å (4 O), Zn at 1.95 Å (4 O)", "moved_from_there_Å": 0.11, "spin_in_s,_p_and_d": {"r²SCAN": "0.007 0.046 0.000", "LAK": "0.007 0.049 0.000", "HSE06": "0.008 0.047 0.000"}, "isotropic_coupling_MHz": {"r²SCAN": -68.1, "LAK": -66.8, "HSE06": -67.9}, "principal_values_MHz": {"r²SCAN": [-58.3, -58.5, -87.5], "LAK": [-57.1, -57.5, -85.8], "HSE06": [-57.5, -58.0, -88.2]}}, {"nucleus": "⁶⁷Zn of atom 53", "neighbours": "O at 1.88, 1.94 and 2.04 Å; H at 1.68 Å; nearest metal Zn at 2.76 Å", "from_the_defect_Å": 1.68, "in_the_perfect_film": "O at 1.90, 1.95, 1.98 and 2.09 Å; nearest metal Zn at 2.80 Å", "moved_from_there_Å": 0.3, "spin_in_s,_p_and_d": {"r²SCAN": "0.013 0.018 0.006", "LAK": "0.013 0.018 0.006", "HSE06": "0.014 0.018 0.005"}, "isotropic_coupling_MHz": {"r²SCAN": 58.2, "LAK": 56.5, "HSE06": 60.1}, "principal_values_MHz": {"r²SCAN": [53.8, 55.2, 65.5], "LAK": [52.1, 53.5, 63.9], "HSE06": [55.9, 57.1, 67.2]}}, {"nucleus": "⁶⁹Ga of atom 19", "neighbours": "O at 1.83, 1.83, 1.85 and 1.85 Å; nearest metal Ga at 3.04 Å", "from_the_defect_Å": 4.7, "in_the_perfect_film": "O at 1.83, 1.83, 1.85 and 1.86 Å; nearest metal Ga at 3.00 Å", "moved_from_there_Å": 0.08, "spin_in_s,_p_and_d": {"r²SCAN": "0.005 0.002 0.001", "LAK": "0.004 0.002 0.001", "HSE06": "0.004 0.002 0.001"}, "isotropic_coupling_MHz": {"r²SCAN": 99, "LAK": 88, "HSE06": 78}, "principal_values_MHz": {"r²SCAN": [97, 97, 103], "LAK": [86, 86, 93], "HSE06": [76, 76, 82]}}, {"nucleus": "⁶⁹Ga of atom 17", "neighbours": "O at 1.84, 1.86 and 1.91 Å; H at 1.61 Å; nearest metal Ga at 2.86 Å", "from_the_defect_Å": 1.55, "in_the_perfect_film": "O at 1.80, 1.82, 1.84 and 1.89 Å; nearest metal Ga at 2.80 Å", "moved_from_there_Å": 0.29, "spin_in_s,_p_and_d": {"r²SCAN": "-0.006 -0.001 0.013", "LAK": "-0.007 -0.003 0.013", "HSE06": "-0.005 0.001 0.014"}, "isotropic_coupling_MHz": {"r²SCAN": -106, "LAK": -140, "HSE06": -102}, "principal_values_MHz": {"r²SCAN": [-92, -110, -115], "LAK": [-126, -145, -150], "HSE06": [-86, -107, -112]}}], "ESR_pattern's_standard_deviation_mT": {"whole": {"r²SCAN": 145.2, "LAK": 153.8, "HSE06": 152.7}, "without_the_nucleus_that_adds_most": {"r²SCAN": 7.0, "LAK": 7.4, "HSE06": 5.9}}, "run_times": ["r²SCAN single point with spin, and hyperfine couplings, in VASP (162 atoms): 1,259 s on 16 vCPUs (Intel Xeon).", "LAK single point with spin, and hyperfine couplings, in VASP (162 atoms): 1,875 s on 16 vCPUs (Intel Xeon).", "HSE06 single point with spin, and hyperfine couplings, in VASP (162 atoms): 3,793 s on 32 vCPUs (AMD EPYC)."]}